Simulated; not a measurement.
{"formula": "U2O3Br4", "space_group": "C2/m", "property": "relaxed structure and formation energy", "method": {"name": "r²SCAN+rVV10", "program": "dft", "known_error": "On compounds of Pa to Cm in our tests, with or without rVV10, it missed over 50 measured formation enthalpies by 0.07 to 0.08 eV per atom and 147 volumes by 2.2% on average. Its competing phases and elements may have used any of our builds. Put on one zero, their energies agreed within 0.13 meV per atom in nine of ten, but about one magnetic run in fifty ended in another state."}, "notes": ["A learned potential took the relaxation's first steps, and DFT finished it. No distortion of lower symmetry was looked for, except any that an order of spins or orbitals brings, so the crystal may be unstable against one.", "The values with spin–orbit coupling rest on a further run, with no atom moved and the spins started along c. All the others leave it out. With Pa to Cm we haven't tested the coupling's effect on the formation energy against measurement, and it can differ much between functionals and between programs.", "The hull is built from a list of measured and predicted phases of these elements, in the same method. Most of those were relaxed by a learned potential and then loosely by DFT, which in a few left the potential's cell as it was.", "In our tests the cohesive energies of Th to Cm missed by up to 1 eV per atom.", "A label such as O1 counts that element's sites, in the structure's order.", "The formation energy is relative to α-U, O₂ molecules and solid Br₂.", "A partly filled 5f shell has several states in r²SCAN, and a calculation can end in one that is up to 0.1 eV per atom above the lowest, with another gap and another ranking of the magnetic orders.", "The moments on uranium are the spins alone, without the orbital moment, which opposes the spin and is usually as large or larger. The real moments on uranium, and their order, may be quite different, or they may vanish.", "Uranium has no stable isotope, so this crystal is radioactive.", "With spin–orbit coupling a gap in r²SCAN+rVV10 is usually too narrow, so it needn't be nearer the real one than the gap without.", "r²SCAN+rVV10 can choose the wrong magnetic order, or give one to a crystal that really has none."], "structure": {"cell": {"a": 17.37, "b": 4.102, "c": 7.56, "beta": 108.3}, "sites": [["U", "4i", 0.0571, 0, 0.2822], ["O", "2a", 0, 0, 0], ["O", "4i", 0.4456, 0, 0.7091], ["Br", "4i", 0.1035, 0, 0.6832], ["Br", "4i", 0.2052, 0, 0.2488]], "relaxed_in": "r²SCAN+rVV10", "before_relaxation": {"source": "a calculated one from the Alexandria database", "space_group": "P-1", "cell": {"a": 4.141, "b": 7.81, "c": 9.347, "alpha": 77.8, "beta": 78.22, "gamma": 89.97}, "sites": [["U", "2i", 0.0453, 0.2651, 0.9027], ["O", "1a", 0, 0, 0], ["O", "2i", 0.4569, 0.7264, 0.0926], ["Br", "2i", 0.0899, 0.645, 0.8052], ["Br", "2i", 0.1757, 0.2226, 0.6212]]}}, "values": {"formation_energy_eV_per_atom": -2.401, "energy_above_hull_meV_per_atom": 35, "cohesive_energy_eV_per_atom": 5.34, "band_gap_eV": 1.33, "gap_is_direct": true, "least_direct_gap_eV": 1.33, "density_g_per_cm3": 5.48, "volume_Å3_per_atom": 28.41, "magnetic_order": "antiferromagnetic", "kind_of_order_is_decided_in_this_method": true, "net_moment_μB_per_formula_unit": 0.0, "formation_energy_with_spin_orbit_eV_per_atom": -2.431, "band_gap_with_spin_orbit_eV": 1.02, "dimensions_of_bonding": 2, "is_polar": false, "nearest_neighbours_Å": {"U–O": 2.05, "U–Br": 2.66}, "neighbours": {"U": "3 O at 2.05 Å and 3 Br (1 at 2.66 and 2 at 2.88 Å) [UO₃Br₃ octahedron, angles 82 to 98°]", "O1": "2 U at 2.05 Å (180° apart)", "O2": "2 U at 2.05 Å (175° apart)", "Br1": "2 U at 2.88 Å (98° apart)", "Br2": "1 U at 2.66 Å"}, "lowest_mixture_of_other_formulas": [{"formula": "UOBr3", "space_group": "C2/m", "share_of_atoms": 0.556, "formation_energy_eV_per_atom": -2.028, "structure_is_by_analogy": true}, {"formula": "UO2Br", "space_group": "Cmcm", "share_of_atoms": 0.444, "formation_energy_eV_per_atom": -2.947, "structure_is_from": "the Materials Project"}], "energy_above_that_mixture_meV_per_atom": 35}, "notes_on_the_results": {"notes": ["The crystal's relaxation began in space group P-1 with 9 atoms in the primitive cell, and ended within 0.03 Å of the higher symmetry of space group C2/m.", "Through its 3 O and 3 Br, U shares an edge with 1 U, and corners with 3 U (U–O–U 175 to 180°).", "The strongest bonds, judged by their lengths, form layers, and the shortest contact between those is Br–Br at 3.80 Å.", "No other structure of this formula was found to lie lower.", "Its gap is called direct or indirect in the zone of the magnetic cell, which is twice as large as the crystal's primitive cell and folds its bands. r²SCAN puts the filled 5f levels of uranium too high and the empty ones too low, so the real gap may be much wider than r²SCAN's, as it was by 1.5 to 2 eV in our tests of three dioxides."]}, "run_times": {"relaxation_and_ground_state": ["The learned potential PET-OMat, first guess at the structure, which DFT may not use (9 atoms): 9 s on 4 vCPUs (AMD EPYC).", "r²SCAN+rVV10 single point, 6 runs (9 atoms): from 7 s (24 k-points, spin-polarised, light settings) to 19 s (30 k-points, spin-polarised, light settings) on 4 vCPUs, summing to 62 s.", "r²SCAN+rVV10 single point, 16 runs (spin-polarised, light settings): from 4 s (18 atoms, 15 k-points) to 23 s (18 atoms, 42 k-points) on 16 vCPUs, summing to 2.4 min.", "r²SCAN+rVV10 relaxation, 3 runs (spin-polarised): from 86 s (9 atoms, 192 k-points, 2 steps) to 2.9 min (9 atoms, 36 k-points, 23 steps) on 16 vCPUs, summing to 6.2 min.", "r²SCAN+rVV10 relaxation, 2 runs (spin-polarised): 2.5 min (9 atoms, 48 k-points, 2 steps) and 10 min (18 atoms, 18 k-points, 6 steps) on 4 vCPUs (Intel Xeon).", "r²SCAN+rVV10 relaxation (9 atoms, 160 k-points, spin-polarised, 2 steps): 14 s on one H100 GPU.", "r²SCAN+rVV10 single point with band energies (18 atoms, 96 k-points, bands at 107 k-points, spin-polarised): 36 s on 16 vCPUs (AMD EPYC).", "r²SCAN+rVV10 single point with band energies (18 atoms, 96 k-points, bands at 45 k-points, spin-polarised): 4 s on one H100 GPU.", "r²SCAN+rVV10 single point with band energies (18 atoms, 18 k-points, bands at 12 k-points, spin-polarised): 45 s on 4 vCPUs (Intel Xeon 6975P-C).", "r²SCAN+rVV10+SOC single point with band energies (18 atoms, 18 k-points, bands at 12 k-points): 26 s on 16 vCPUs (AMD EPYC).", "r²SCAN+rVV10+SOC single point with band energies (18 atoms, 18 k-points, with a search for the band edges over many further k-points): 4 s on one H100 GPU.", "Together these used 3.5 vCPU-hours and 22 s of an H100."]}}